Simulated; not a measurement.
{"formula": "BaAg5In", "space_group": "Pnma", "property": "vacancy", "of": {"defect": "In vacancy", "ends_as": "Ag on In's site beside a vacancy of Ag", "charge": 0}, "method": {"name": "r²SCAN supercell, relaxed in a fixed cell", "program": "dft", "known_error": "In 25 pure metals the vacancy's energy was 0.3 eV from the measured one on average and up to 1.1 eV off; no alloy or metallic compound was checked, and of magnetic compounds only two oxides, whose O vacancies were 0.3 and 0.9 eV too high."}, "notes": ["It is in a supercell of 56 atoms that repeats every 10.9 Å.", "In the compound the chemical potential of In is at most its element's, and wherever it is lower, the vacancy costs less by as much."], "structure": {"cell": {"a": 9.277, "b": 5.809, "c": 11.561}, "sites": [["Ba", "4c", 0.2385, 0.25, 0.0592], ["Ag", "4c", 0.0921, 0.25, 0.5186], ["Ag", "4c", 0.1774, 0.25, 0.758], ["Ag", "4c", 0.4267, 0.25, 0.5953], ["Ag", "8d", 0.0674, 0.0046, 0.3079], ["In", "4c", 0.3504, 0.25, 0.3572]], "relaxed_in": "r²SCAN", "starting_structure": "a calculated one from the Alexandria database"}, "values": {"formation_energy_with_its_atom_put_in_its_element_eV": 0.84, "the_same_with_no_atom_moved_eV": 1.67, "element_as": "tetragonal In (space group I4/mmm)", "change_of_net_moment_muB": 0.0}, "ground_state": {"method": "r²SCAN", "program": "dft", "energy_above_hull_meV_per_atom": 1, "magnetic_order": "none"}, "notes_on_the_results": {"notes": ["Relaxing moves the nearest atoms: 8 Ag by between 2.59 Å inwards and 0.06 Å outwards. That counts only the distance from the site, and the whole move is up to 3.09 Å. One Ag atom moves into the empty site and leaves its own, so the defect is an antisite beside a vacancy of Ag. The distances that shorten by 0.4 Å or more, to under 3.6 Å, are 1 Ag–Ba from 6.44 to 3.36 Å, 2 Ag–Ag from 4.92 to 2.94 Å and 4 Ag–Ag from 5.00 to 3.03 Å.", "A learned potential (PET-OMat) gave DFT its first guess. It also pushed the atoms around this vacancy to look for other minima, and the lowest that it reached in that way led DFT to the form that counts. Such a search can miss a still lower one. Also relaxed: the same site from its first guess, 0.77 eV higher (its largest move is Ba's 0.17 Å). That comparison is only on the relaxation's coarser k-points."]}, "run_times": {"this_property": ["The learned potential PET-OMat, relaxations of a supercell with a vacancy (55 atoms, 1 defect position): 28 s on 16 vCPUs (AMD EPYC).", "r²SCAN relaxation in a fixed cell, 3 runs (16 k-points, 4 steps): from 36 s (56 atoms) to 46 s (55 atoms) on 16 vCPUs (AMD EPYC), summing to 2.0 min.", "r²SCAN single point, 7 runs: from 27 s (55 atoms, 16 k-points) to 2.4 min (55 atoms, 128 k-points) on 16 vCPUs (AMD EPYC), summing to 7.8 min.", "r²SCAN single point (28 atoms, 32 k-points): 29 s on 4 vCPUs (AMD EPYC).", "Together these used 2.8 vCPU-hours.", "Its runs, timed or not, include those on the perfect crystal, but not any shared ones behind its element's energy."]}}